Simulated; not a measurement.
{"formula": "LaCuSnS3", "space_group": "P2_1/m", "property": "Bader charges", "method": {"name": "r²SCAN, with Bader's analysis of the density", "program": "our DFT code", "known_error": "In our tests on over 100 crystals, our DFT code's and VASP's mean charges of an element differed by 0.01 e in the median, and by about 0.3 e at most, in perchlorates, where our DFT code's match a calculation with all the electrons."}, "notes": ["Sites are numbered by element in the order of the structure's list, and are given only where an element's atoms differ by 0.05 e or more.", "A Bader charge is not an oxidation state: in a salt it's usually smaller, and in an alloy it also counts how the atoms share the space.", "Our own script averages the atoms' charges, and gives any maximum of the density on a bond between two like atoms of a non-metal or metalloid to those atoms.", "The values leave out spin–orbit coupling.", "The remaining notes are on the crystal's structure and ground state.", "r²SCAN puts Cu's and Ag's filled d levels too high, so such a compound's gap is typically 0.6 to 1.1 eV too narrow, and can close."], "values": {"mean_charges_e": {"La": 1.86, "Cu": 0.44, "Sn": 1.11, "S": -1.14}, "charges_of_unlike_sites_e": {"S1": -1.07, "S2": -1.2, "S3": -1.15}, "mean_basin_volumes_Å3": {"La": 21.0, "Cu": 12.9, "Sn": 24.6, "S": 26.9}}, "structure": {"cell": {"a": 8.588, "b": 3.905, "c": 8.591, "beta": 94}, "sites": [["La", "2e", 0.2141, 0.25, 0.1444], ["Cu", "2e", 0.5792, 0.25, 0.0881], ["Sn", "2e", 0.1758, 0.25, 0.6376], ["S", "2e", 0.533, 0.25, 0.8117], ["S", "2e", 0.8541, 0.25, 0.1165], ["S", "2e", 0.8744, 0.25, 0.6199]], "relaxed_in": "r²SCAN", "starting_structure": "a calculated one from the Alexandria database"}, "ground_state": {"method": "r²SCAN", "program": "our DFT code", "energy_above_hull_meV_per_atom": 76, "magnetic_order": "none"}, "notes_on_the_results": {"notes": ["The basins leave out 3% of the cell, where the density is under 0.001 electrons per bohr³."]}, "run_times": {"this_property": ["Our DFT code, r²SCAN single point with Bader charges (12 atoms, 150 k-points): 42 s on 4 vCPUs (Intel Xeon)."]}}